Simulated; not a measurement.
{"formula": "BaF2", "space_group": "Fm-3m", "property": "Raman spectrum", "method": {"name": "harmonic modes at Γ, from force constants, Born charges and Raman tensors by perturbation theory in r²SCAN, with Placzek's formula for a powder's areas at 532 nm and 300 K, off resonance", "program": "The DFT code, with our own scripts for the modes, their symmetries and their areas", "known_error": "In our tests on 40 insulators, half of 110 measured Raman lines were met within 1.4%, and nine in ten within 7%; the line of largest area was the one that is measured strongest in 8 of 10 crystals (whose spectra we took from memory), and no efficiency was set against a measured one."}, "notes": ["The remaining notes are on the crystal's structure and ground state.", "The gap of a halide in r²SCAN is typically 25 to 35% too narrow, by our tests."], "structure": {"cell": {"a": 6.194}, "sites": [["Ba", "4a", 0, 0, 0], ["F", "8c", 0.25, 0.25, 0.25]], "relaxed_in": "r²SCAN", "starting_structure": "a measured one from the Crystallography Open Database"}, "values": {"lines_allowed_by_symmetry": 1, "strongest_line_cm-1": 243, "strongest_line_percent_of_area": 100, "strongest_line_efficiency_1e-9_per_cm_per_sr": 39, "total_efficiency_1e-9_per_cm_per_sr": 39, "lines": [{"frequency_cm-1": 243, "symmetry": "T2g", "area_percent_of_strongest": 100, "kinetic_energy_and_motion": "F 100%"}], "optical_modes_by_where_symmetry_allows_them": {"Raman": "T2g", "infrared": "T1u"}, "mean_electronic_permittivity": 2.27}, "measured": ["Measured: electronic permittivity 2.18.", "Measured: electronic permittivity 2.1.", "Measured: electronic permittivity 2.12 (295 K, infrared reflectivity)."], "ground_state": {"method": "r²SCAN", "program": "dft", "energy_above_hull_meV_per_atom": 0, "magnetic_order": "none"}, "notes_on_the_results": {"notes": ["A separate calculation of its harmonic spectrum, by frozen waves, found no imaginary mode at its own wavevectors."]}, "run_times": {"this_property": ["r²SCAN DFPT Γ-point phonons, permittivity and Born charges with their ground state (3 atoms, 6×6×6 k-mesh, further k-points of its own for the field's response): 9 s on 4 vCPUs (AMD EPYC).", "r²SCAN DFPT Raman tensors and χ⁽²⁾ with their ground state (3 atoms, 4×4×4 k-mesh, further k-points of its own for the field's response): 9 s on 16 vCPUs (AMD EPYC).", "Together these used 3.0 vCPU-minutes."]}}